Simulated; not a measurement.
{"formula": "SnMoO4", "space_group": "I4_1md", "property": "magnetic ground state among collinear orders", "method": {"name": "r²SCAN", "program": "dft", "known_error": "On oxides and halides that come out as metals without a U in our tests, it told rightly whether a magnet has a net moment or is an antiferromagnet in 25 of 44, and gave moments to 32 of 38 that have no magnetic order."}, "notes": ["The moments are spins alone, and a site's is that within a sphere whose radius is about 0.4 of its atom's shortest bond. That holds only a third to three quarters of a 4d or 5d ion's spin.", "The values with spin–orbit coupling rest on a further run, with no atom moved and the spins started along c. All the others leave it out.", "The polarisation is averaged over about 0.1 eV.", "Without a U, r²SCAN can turn an insulating oxide or halide with moments into a metal.", "r²SCAN can give a metal moments that are too large, or that the real one lacks, and can choose the wrong order."], "caution": "Some of these results are doubtful; see the notes after them.", "values": {"magnetic_order": "ferromagnetic", "kind_of_order_is_decided_in_this_method": true, "net_moment_μB_per_formula_unit": 2.0, "magnetisation_T": 0.33, "site_moments_μB": {"Mo": 1.13}, "spin_polarisation_at_fermi_level_percent": 100, "whole_band_gap_of_the_insulating_spin_eV": 2.99, "with_spin_orbit": {"sizes_of_spin_moments_μB": {"Mo": 1.13}, "net_spin_moment_μB_per_formula_unit": 2.0}, "without_it_on_the_same_k_points": {"sizes_of_spin_moments_μB": {"Mo": 1.13}, "net_spin_moment_μB_per_formula_unit": 2.0}, "list_of_orders": [{"order": "parallel spins", "energy_meV_per_magnetic_atom": 0}, {"order": "spins opposed in 1/4 of the Mo–Mo pairs at 3.69 Å and half at 5.68 Å", "energy_meV_per_magnetic_atom": 20}, {"order": "spins opposed in half of the Mo–Mo pairs at 3.69 Å and half at 5.68 Å", "energy_meV_per_magnetic_atom": 57}, {"order": "spins opposed in half of the Mo–Mo pairs at 3.69 Å and all at 5.68 Å", "energy_meV_per_magnetic_atom": 84}, {"order": "spins opposed in all of the Mo–Mo pairs at 3.69 Å and none at 5.68 Å", "energy_meV_per_magnetic_atom": 139}]}, "structure": {"cell": {"a": 6.639, "c": 6.411}, "sites": [["Sn", "4a", 0, 0, 0], ["Mo", "4a", 0, 0, 0.5003], ["O", "8b", 0, 0.1931, 0.251], ["O", "8b", 0, 0.1977, 0.7454]], "relaxed_in": "r²SCAN", "starting_structure": "a calculated one, made by putting other elements into a structure from the Materials Project or the Crystallography Open Database and relaxing it with the learned potential PET-OMat"}, "ground_state": {"method": "r²SCAN", "program": "dft", "energy_above_hull_meV_per_atom": 72}, "notes_on_the_results": {"notes": ["By their coarse meshes of k-points, the list's energies can be several meV off.", "This is the lowest state found from seven collinear starts. The list's distances and energies, per Mo, are from rougher runs with fewer k-points, on the structure relaxed from parallel spins. With the two compared states relaxed and with the full k-points, the best other state lies 16.8 meV per Mo higher. The list leaves out further states, from +101 up.", "It is a half-metal, with its gap in the minority spin."]}}